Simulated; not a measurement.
{"formula": "PdCu4Zn15", "space_group": "P4/mmm", "property": "orbital make-up of the electronic states", "method": {"name": "r²SCAN, with Löwdin's projections of the states", "program": "our DFT code", "known_error": "In our tests on 61 crystals, our DFT code and VASP agreed within 0.05 eV on a centre and 1 point on a share nine times in ten, but another choice of orbitals often changes a share by 10 to 60% of itself, and typically moves a centre by 0.1 eV, or by 0.3 for an early metal's d and 0.7 for a metal's p."}, "notes": ["Our DFT code projects the states on free atoms' orbitals, made orthogonal by Löwdin's method, and our own script averages over energy, so counts and shares are approximate.", "A shell's centre is the mean energy of the middle 80% of its filled states, over all its element's atoms, and its marks are the means around their 10% and 90% points. Its count includes its share of the bonds, so a formally empty shell has one too.", "In our tests against measurement (in arXiv:1505.05245 and arXiv:2007.11150), r²SCAN put the d states of Zn and Cd 1.6 to 3.2 eV too high.", "Energies are from the Fermi level, and states are counted down to −12 eV, or −17 for Zn 3d. A shell may have gaps between its marks, so its centre is a mean and needn't be a level. Weight in a distant band can pull a mark far out, and the centre too.", "Densities of states are of both spins, and are converged to about 5%, except beside narrow peaks and in dips. Those at the Fermi level are averaged over about 0.1 eV, so beside a steep edge they take in its tail."], "caution": "Some of these results are doubtful; see the notes after them.", "values": {"filled_shells": {"Pd 4d": {"electrons_per_atom": 9.6, "centre_eV": -3.68, "lower_mark_eV": -5.7, "upper_mark_eV": -2.3}, "Cu 3d": {"electrons_per_atom": 9.8, "centre_eV": -3.67, "lower_mark_eV": -4.5, "upper_mark_eV": -2.9}, "Zn 3d": {"electrons_per_atom": 10.0, "centre_eV": -8.02, "lower_mark_eV": -8.7, "upper_mark_eV": -7.4}}, "states_at_the_fermi_level_per_eV_per_atom": 0.2, "mean_states_per_eV_per_atom_in_ranges_from_the_fermi_level": {"−1.5 to 0 eV": 0.26, "−0.3 to 0 eV": 0.23, "0 to 0.3 eV": 0.21, "0 to 1.5 eV": 0.25}, "shares_at_the_fermi_level_percent": {"Cu 3d": 5, "Pd 4d": 3, "Zn 3d": 2, "the rest": 91}, "states_at_the_fermi_level_per_eV_per_atom_of_its_element": {"Pd 4d": 0.11, "Cu 3d": 0.046, "Zn 3d": 0.005}}, "structure": {"cell": {"a": 3.755, "c": 18.792}, "sites": [["Pd", "1a", 0, 0, 0], ["Cu", "2g", 0, 0, 0.2039], ["Cu", "2g", 0, 0, 0.4009], ["Zn", "1c", 0.5, 0.5, 0], ["Zn", "2e", 0, 0.5, 0.5], ["Zn", "2h", 0.5, 0.5, 0.2028], ["Zn", "2h", 0.5, 0.5, 0.4012], ["Zn", "4i", 0, 0.5, 0.1044], ["Zn", "4i", 0, 0.5, 0.3021]], "relaxed_in": "r²SCAN", "starting_structure": "a calculated one from the Alexandria database"}, "ground_state": {"method": "r²SCAN", "program": "our DFT code", "energy_above_hull_meV_per_atom": 41, "magnetic_order": "none"}, "notes_on_the_results": {"notes": ["Within 1.5 eV of the Fermi level the density of states, per eV and atom and averaged over about 0.1 eV, is highest (0.32) at the lower end of that range. Within 1.5 eV of the Fermi level it is lowest (0.20) at the Fermi level.", "The rest of the states lies in shells that aren't named, such as most elements' outer s, or in no orbital, as between the atoms. At the Fermi level it is so large that the named shells are a poor description. Most metals' empty p shells aren't projected on, so their neighbours' counts and shares take in part of that weight."]}, "run_times": {"this_property": ["Our DFT code, r²SCAN single point with density of states (20 atoms, 300 k-points, 1,296-point k-mesh for the density of states): 92 s on 16 vCPUs (Intel Xeon)."]}}